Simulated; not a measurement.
{"formula": "BaCu2Ga5", "space_group": "Immm", "property": "Bader charges", "method": {"name": "r²SCAN, with Bader's analysis of the density", "program": "our DFT code", "known_error": "In our tests on over 100 crystals, our DFT code's and VASP's mean charges of an element differed by 0.01 e in the median, and by about 0.3 e at most, in perchlorates, where our DFT code's match a calculation with all the electrons."}, "notes": ["A Bader charge is not an oxidation state: in a salt it's usually smaller, and in an alloy it also counts how the atoms share the space.", "Our own script averages the atoms' charges, and gives any maximum of the density on a bond between two like atoms of a non-metal or metalloid to those atoms.", "Electrons between the atoms, as in an electride, count as an atom's unless the density has a maximum there."], "values": {"mean_charges_e": {"Ba": 1.21, "Cu": -0.44, "Ga": -0.06}, "mean_basin_volumes_Å3": {"Ba": 25.3, "Cu": 15.8, "Ga": 18.6}}, "structure": {"cell": {"a": 4.163, "b": 7.118, "c": 10.1}, "sites": [["Ba", "2a", 0, 0, 0], ["Cu", "4j", 0.5, 0, 0.2656], ["Ga", "2d", 0.5, 0, 0.5], ["Ga", "8l", 0, 0.1871, 0.3452]], "relaxed_in": "r²SCAN", "starting_structure": "a calculated one from the Alexandria database"}, "ground_state": {"method": "r²SCAN", "program": "our DFT code", "energy_above_hull_meV_per_atom": 66, "magnetic_order": "none"}, "notes_on_the_results": {"notes": ["The remaining notes are on the crystal's structure and ground state.", "The crystal's relaxation began in space group C2/m with 8 atoms in the primitive cell, and ended within 0.03 Å of the higher symmetry of space group Immm."]}, "run_times": {"this_property": ["Our DFT code, r²SCAN single point with Bader charges (8 atoms, 576 k-points): 31 s on 4 vCPUs (AMD EPYC)."]}}